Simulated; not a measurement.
{"formula": "ScTiIr", "space_group": "P-62m", "property": "plasma frequency and Fermi velocity", "method": {"name": "r²SCAN", "program": "The DFT code and BoltzTraP2 26.3.1", "known_error": "In our tests on 28 metals, its plasma frequencies missed the measured ones by 13% in the median and were mostly too high, most of all in the magnets Fe and FeSn, at 1.7 and 2.6 times the measured."}, "notes": ["BoltzTraP2 interpolated the bands from 704 irreducible k-points. The sums over the Fermi surface are at 300 K, without spin–orbit coupling. The plasma frequency is Drude's, unscreened. All electrons are taken to have one mean free path λ, which isn't calculated. Correlations that make electrons heavier are left out."], "caution": "The crystal's structure or ground state is in some doubt; see the notes after the results.", "values": {"plasma_frequency_eV": 2.38, "rms_fermi_velocity_1e5_m_per_s": 1.75, "resistivity_times_mean_free_path_1e-16_ohm_m2": 17.8, "lowest_plasma_frequency_eV": 1.89, "highest_plasma_frequency_eV": 3.14, "resistivity_times_mean_free_path_along_best_axis_1e-16_ohm_m2": 11.5, "resistivity_times_mean_free_path_along_worst_axis_1e-16_ohm_m2": 24.4}, "structure": {"cell": {"a": 6.556, "c": 4.37}, "sites": [["Sc", "3f", 0.4233, 0, 0], ["Ti", "3g", 0.7483, 0, 0.5], ["Ir", "1a", 0, 0, 0], ["Ir", "2d", "1/3", "2/3", 0.5]], "relaxed_in": "r²SCAN", "starting_structure": "a calculated one from the Alexandria database"}, "ground_state": {"method": "r²SCAN", "program": "dft", "energy_above_hull_meV_per_atom": 49, "magnetic_order": "none"}, "notes_on_the_results": {"notes": ["The plasma frequency is 1.89 eV in the ab plane and 3.14 along c, with a root mean square of 2.38. On their own k-mesh, these sums have 1.28 states per eV and atom at the Fermi level.", "The resistivity times λ is 24.4 × 10⁻¹⁶ Ω m² in the ab plane and 11.5 along c, with a harmonic mean of 17.8.", "The remaining notes are on the crystal's structure and ground state.", "The crystal lies 49 meV per atom above another structure of this formula, one built by analogy with a form of ScIrGe, in space group Pnma."]}, "run_times": {"this_property": ["r²SCAN single point with band energies, 2 runs (9 atoms, 324 k-points): 31 s (bands at 48 k-points) and 43 s (bands at 112 k-points) on 4 vCPUs (Intel Xeon).", "r²SCAN single point with band energies, 5 runs (9 atoms, 324 k-points): from 14 s (bands at 264 k-points) to 43 s (bands at 320 k-points) on 16 vCPUs (Intel Xeon), summing to 2.3 min.", "BoltzTraP2, band interpolation and Boltzmann transport, 4 runs (9 atoms): from 4 s (7 bands, 48 irreducible k-points) to 8 s (8 bands, 704 irreducible k-points) on 4 vCPUs (AMD EPYC), summing to 22 s.", "Together these used 43 vCPU-minutes."]}}